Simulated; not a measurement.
{"series": "Capture at the levels of Pt_Si–S_Si in silicon", "what_changes": "the charge", "about": "These values are gathered from the members' own records, and the series may have further members that aren't given here. A pair of members is compared in the methods that have both. The methods disagree on it if two put it in opposite orders, each by more than any stated margin, and it's otherwise too close to tell if one is within that margin. Signs are counted likewise. A percentage is null where the mean size is within the margin. Agreement between methods doesn't show that they're right.", "quantities": [{"quantity": "the level above the valence band, in eV", "methods_and_checks": ["DFT, in supercells of 120 to 224 sites, with the screened hybrid HSE06, r²SCAN with 1/ε∞ of exact exchange (DD-r²SCAN), the middle-range hybrid HISS and plain r²SCAN. Each has its own band edges and its own curves, along the line between the two charges' minima. A small v is a vacancy. HSE06's levels passed their lab check, missing 55 measured ones, mostly in Si, Ge and GaN, by 0.13 eV on average (10% of the gap), while HISS's and r²SCAN's failed it. HSE06's differences within a host missed by 0.14 eV, nearly their own mean size, its only three in oxides were about 0.4 eV too shallow, and no gate oxide or silicon nitride was checked."], "members": [{"member": "(+2/+1)", "HSE06": 0.29, "DD-r²SCAN": 0.26, "r²SCAN": 0.12}, {"member": "(+1/0)", "note": "Its own record has further notes.", "HSE06": 0.69, "DD-r²SCAN": 0.66, "HISS": 0.85, "r²SCAN": 0.48}]}, {"quantity": "the mean of the two charges' relaxation energies, in eV", "methods_and_checks": ["DFT, in supercells of 120 to 224 sites, with the screened hybrid HSE06, r²SCAN with 1/ε∞ of exact exchange (DD-r²SCAN), the middle-range hybrid HISS and plain r²SCAN. Each has its own band edges and its own curves, along the line between the two charges' minima. A small v is a vacancy. These missed their lab check: 20 in HSE06, mostly in GaN, were too large by 0.17 eV on average (53% of their mean), as an offset and not a factor, though changes within a host were good to 28%."], "members": [{"member": "(+2/+1)", "HSE06": 0.12, "DD-r²SCAN": 0.12, "HISS": 0.14, "r²SCAN": 0.09}, {"member": "(+1/0)", "note": "Its own record has further notes. r²SCAN's rests on an extended curve.", "HSE06": 0.12, "DD-r²SCAN": 0.12, "HISS": 0.14, "r²SCAN": 0.09}], "agreement": {"margin": 0.03, "all methods": {"on_each_member's_sign": {"disagree": 0}, "on_each_pair's_order": {"agree": 0, "disagree": 0}}, "DD-r²SCAN against HSE06": {"on_each_member's_sign": {"disagree": 0}, "on_each_pair's_order": {"agree": 0, "disagree": 0}, "mean_difference": 0.0, "mean_absolute_difference_as_percent_of_the_mean_size": 0.0, "mean_absolute_difference_in_changes_between_members_as_percent_of_their_mean_size": null}, "HISS against HSE06": {"on_each_member's_sign": {"disagree": 0}, "on_each_pair's_order": {"agree": 0, "disagree": 0}, "mean_difference": 0.02, "mean_absolute_difference_as_percent_of_the_mean_size": 16.7, "mean_absolute_difference_in_changes_between_members_as_percent_of_their_mean_size": null}, "r²SCAN against HSE06": {"on_each_member's_sign": {"disagree": 0}, "on_each_pair's_order": {"agree": 0, "disagree": 0}, "mean_difference": -0.03, "mean_absolute_difference_as_percent_of_the_mean_size": 25.0, "mean_absolute_difference_in_changes_between_members_as_percent_of_their_mean_size": null}}}, {"quantity": "the classical barrier to capturing an electron, in eV, where the level is in the gap and the curves give one under 2.5", "methods_and_checks": ["DFT, in supercells of 120 to 224 sites, with the screened hybrid HSE06, r²SCAN with 1/ε∞ of exact exchange (DD-r²SCAN), the middle-range hybrid HISS and plain r²SCAN. Each has its own band edges and its own curves, along the line between the two charges' minima. A small v is a vacancy. These missed their lab check: half of 16 in HSE06 were 0.12 to 2.3 eV where the measured activation energy is under 0.09, so a high one doesn't show that the real capture is slow."], "members": [{"member": "(+2/+1)", "note": "HSE06's and HISS's rest on an extended curve."}, {"member": "(+1/0)", "note": "Its own record has further notes. HSE06's is 0.2 to 0.4, by where the extension begins. HISS's and r²SCAN's rest on an extended curve. In HSE06 the range of the electron's barrier includes an extension from a point at which two orbitals seem to mix, which tends to be too high."}]}, {"quantity": "the classical barrier to capturing a hole, in eV, where the level is in the gap and the curves give one under 2.5", "methods_and_checks": ["DFT, in supercells of 120 to 224 sites, with the screened hybrid HSE06, r²SCAN with 1/ε∞ of exact exchange (DD-r²SCAN), the middle-range hybrid HISS and plain r²SCAN. Each has its own band edges and its own curves, along the line between the two charges' minima. A small v is a vacancy. These missed their lab check: half of 16 in HSE06 were 0.12 to 2.3 eV where the measured activation energy is under 0.09, so a high one doesn't show that the real capture is slow."], "members": [{"member": "(+2/+1)", "HSE06": 0.06, "DD-r²SCAN": 0.05, "r²SCAN": 0.0}, {"member": "(+1/0)", "note": "Its own record has further notes. HSE06's, DD-r²SCAN's and HISS's rest on an extended curve."}]}]}